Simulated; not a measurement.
{"formula": "Sb4S5Cl2", "space_group": "Pnma", "property": "refractive index and optical absorption", "method": {"name": "r²SCAN+rVV10 by independent particles, moved to HSE06's gap, without excitons, local fields, phonons or spin–orbit coupling", "program": "dft", "known_error": "In our tests on 54 crystals with direct gaps over 1.2 eV, it missed the refractive index measured below the gap by 3% on average, while Abbe numbers were about a quarter too high, and absorption near the edge was often only half the measured."}, "notes": ["Local fields would lower the index and the absorption most for light polarised perpendicular to its chains. If p, d or f levels of Sb form a band edge, spin–orbit coupling mixes them, which can brighten a weak or forbidden transition, though not one that parity forbids, and can shrink the spread between polarisations.", "The onsets share the error of HSE06's gap. In our tests on 150 semiconductors to which it gave 1 to 4 eV, HSE06 missed the measured gap by 0.3 eV on average, and was up to about 1 eV too narrow in ionic ones.", "The remaining notes are on the crystal's structure and ground state.", "The gap in r²SCAN+rVV10 is typically 20 to 30% too narrow, by our tests."], "structure": {"cell": {"a": 10.712, "b": 9.508, "c": 11.179}, "sites": [["Sb", "4c", 0.0479, 0.25, 0.0559], ["Sb", "4c", 0.4513, 0.25, 0.0081], ["Sb", "8d", 0.2244, 0.0367, 0.6744], ["S", "4c", 0.1809, 0.25, 0.5365], ["S", "8d", 0.0111, 0.5559, 0.6537], ["S", "8d", 0.1788, 0.0504, 0.9889], ["Cl", "4c", 0.222, 0.25, 0.24], ["Cl", "4c", 0.4831, 0.25, 0.6652]], "relaxed_in": "r²SCAN+rVV10", "starting_structure": "a measured one from the Crystallography Open Database"}, "values": {"refractive_index_at_long_wavelengths": 2.67, "electronic_permittivity": 7.14, "refractive_index_at_589_nm": 2.9, "refractive_index_at_589_nm_by_polarisation": {"along a": 2.83, "along b": 3.08, "along c": 2.79}, "birefringence_at_long_wavelengths": 0.229, "birefringence_at_589_nm": 0.291, "abbe_number": null, "onset_of_direct_absorption_at_1_per_μm_eV": 2.8, "onset_above_band_gap_eV": 0.41, "onset_of_direct_absorption_at_10_per_μm_eV": 3.23, "direct_absorption_at_589_nm_per_μm": 0, "efficiency_of_an_ideal_solar_cell_0.5_μm_thick_by_direct_absorption_percent": 7.3}, "ground_state": {"method": "r²SCAN+rVV10", "program": "dft", "energy_above_hull_meV_per_atom": 0, "magnetic_order": "none"}, "notes_on_the_results": {"notes": ["Every transition is moved up by 0.49 eV, which makes the least direct gap 2.40 eV, as in HSE06. That is also its band gap, to within 0.02 eV.", "The transition across r²SCAN+rVV10's least direct gap, at Γ, is forbidden or nearly so: its Kane energy 2|p|²/m is under 0.01 eV. The first transition at that point whose mean Kane energy is 1 eV or more lies 0.93 eV higher.", "Direct absorption that is under 1 per μm, but can still matter in a thick piece, begins at the least direct gap of 2.40 eV.", "Some polarisation reaches 1 per μm at 2.78 eV, and at 2.90 eV all of them do, a spread of 0.12 eV. By axis, it is first reached at 2.84 eV along a, 2.90 eV along b and 2.78 eV along c.", "Up to 9 eV, the mean ε₂, smoothed by 0.1 eV, has a peak of 13 at 4.5 eV.", "The mean index rises by 0.2291 from 656 to 486 nm, for an Abbe number of 8.3, which doesn't count, since the crystal absorbs at or near those wavelengths.", "Sunlight (AM1.5G) offers 7.6 mA/cm² above the band gap of 2.39 eV, of which a film 500 nm thick on a mirror, with no reflection at its front, absorbs 3.8. With only the radiative loss of a perfect absorber with that gap, a film's efficiency would be 7.3%."]}, "run_times": {"this_property": ["HSE06 single point with band energies (44 atoms, 4 k-points, bands at 5 k-points): 54 s on 32 vCPUs (AMD EPYC).", "r²SCAN+rVV10 single point with independent-particle optics (44 atoms, 3×3×3 k-mesh, 412 bands, k·p interpolation between the k-points): 79 s on 16 vCPUs (AMD EPYC).", "r²SCAN+rVV10 single point with independent-particle optics (44 atoms, 3×3×3 k-mesh, 1 k-point for the optics, 77 empty bands): 65 s on 16 vCPUs (AMD EPYC).", "Together these used 67 vCPU-minutes."]}}